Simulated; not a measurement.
{"formula": "CsGaUBr6", "space_group": "P-31c", "property": "magnetic ordering temperature, exchange couplings and magnons", "method": {"name": "r²SCAN+U (U = 1 eV on uranium) fit to collinear orders' energies, with a classical Monte Carlo", "program": "The DFT code and UppASD 6.0.2", "known_error": "Our tests had too few crystals with such spins to give its error."}, "notes": ["These values belong to the calculated collinear order, which may well not be the real one, and another order would have others.", "The couplings are from the energies of collinear orders, with the relaxed crystal held. 9 runs were made, in cells of up to 36 atoms. The k-meshes have 9 to 18 points.", "The Curie–Weiss temperature is much rougher than an ordering temperature, and can have the wrong sign where couplings compete.", "With the same couplings, quantum spins S would have mean-field and Curie–Weiss temperatures (S + 1)/S times as large as these classical ones.", "With a U the couplings and magnons may still be too strong. Classical spins order too low, which can hide that in the temperature.", "The remaining notes are on the crystal's structure and ground state.", "The ground state's moments on uranium are the spins alone, without the orbital moments that spin–orbit coupling brings. The real moments on uranium, and their order, may be quite different, or they may vanish.", "In our tests on UO₂, CeO₂ and CeF₃, the gap in r²SCAN+U was about 1 to 3 eV too narrow (against the measured gaps in Chen and Kaltsoyannis, J. Phys. Chem. C 126, 11426, 2022; Lukens et al., Chemical Science, 2023; and Itoh et al., Journal of Luminescence, 2009).", "With spin–orbit coupling a gap in r²SCAN+U is usually too narrow, so it needn't be nearer the real one than the gap without.", "r²SCAN+U can choose the wrong magnetic order, or give one to a crystal that really has none."], "caution": "Some of these results are doubtful; see the notes after them.", "values": {"curie_temperature_K": null}, "structure": {"cell": {"a": 7.781, "c": 15.31}, "sites": [["Cs", "2b", 0, 0, 0], ["Ga", "2c", "1/3", "2/3", 0.25], ["U", "2d", "2/3", "1/3", 0.25], ["Br", "12i", 0.0287, 0.3881, 0.6437]], "relaxed_in": "r²SCAN+U (U = 1 eV on uranium)", "starting_structure": "a calculated one from the Alexandria database"}, "ground_state": {"method": "r²SCAN+U", "program": "dft", "energy_above_hull_meV_per_atom": 112, "magnetic_order": "ferromagnetic", "kind_of_order_is_decided_in_this_method": false}, "notes_on_the_results": {"notes": ["Because of the f moments of U, none of the figures below is given as a value.", "They are fitted to E = −Σ J e·e over pairs of unit vectors, so a positive J favours parallel spins. There are 2 couplings, out to 8.9 Å, which take in those of longer bonds. Of the couplings, 1 is too small to tell from none, and taken as none. The fit misses the energies by 0.00 meV per spin, where those energies span 0.08 meV per spin. The spins are U 2.0 μB, by the orders' net moments. Spin–orbit coupling is left out, and the functional describes the f moments of U badly, so what follows may be far from the truth. One of the orders lies 0.07 meV per spin below the calculated order.", "The chief couplings in meV, each with the first atom's number of such neighbours: U–U −0.02 (6 at 7.78 Å).", "All of one atom's couplings add up to: U −0.11 meV.", "Cooled in UppASD, the model ends in a spiral or canted state, 0.08 meV per spin below this order. In that state the U–U pairs at 7.78 Å that are parallel in this order have a mean cosine of −0.50.", "In a classical Monte Carlo (UppASD) the cooled state orders at 0.07 K, against 0.21 K in mean field. That state isn't the collinear order that was calculated. In one direction its order has next to no stiffness, since its layers or chains are hardly coupled or since couplings cancel, and a lone layer or chain of such spins never quite orders. So the Monte Carlo's figure is only an estimate: the temperature at which the order spreads across the finite sample that was simulated, or across one of its layers. Whether and where the real crystal orders would depend on its anisotropy and on quantum fluctuations, which are left out. The Curie–Weiss temperature is −0.41 K for these classical spins.", "The remaining notes are on the crystal's structure and ground state.", "The magnetic order is undecided, since the lowest states are too close to rank with confidence. The spins lie 7.8 Å or more apart and hardly couple, so they would be paramagnetic at all but the lowest temperatures."]}, "run_times": {"this_property": ["r²SCAN+U single point, 2 runs (18 atoms, 18 k-points, spin-polarised): 86 s to 2.0 min each on 4 vCPUs (Intel Xeon).", "r²SCAN+U single point, 7 runs (36 atoms, spin-polarised): from 61 s (9 k-points) to 2.1 min (12 k-points) on 16 vCPUs (Intel Xeon), summing to 9.7 min.", "UppASD, classical Heisenberg Monte Carlo temperature scan with the model's ground state (2 spins and 6 couplings per cell, supercells of some thousands of spins): 52 s on 16 vCPUs (Intel Xeon).", "Together these used 3.0 vCPU-hours."]}}